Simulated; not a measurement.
{"formula": "K2Ba(NO2)4", "space_group": "C2/m", "property": "relaxed structure and formation energy", "method": {"name": "r²SCAN", "program": "dft", "known_error": "On oxides and halides in our tests, it missed measured formation enthalpies by 0.07 eV per atom and volumes by 1% on average. Its competing phases and elements may have used any of our builds. Put on one zero, their energies agreed within 0.13 meV per atom in nine of ten, but about one magnetic run in fifty ended in another state."}, "notes": ["A learned potential took the relaxation's first steps, and DFT finished it. No distortion of lower symmetry was looked for, except any that an order of spins or orbitals brings, so the crystal may be unstable against one.", "The hull is built from a list of measured and predicted phases of these elements, in the same method. Most of those were relaxed by a learned potential and then loosely by DFT, which in a few left the potential's cell as it was.", "A label such as K1 counts that element's sites, in the structure's order.", "The formation energy is relative to bcc K, bcc Ba, N₂ molecules and O₂ molecules.", "Our list of phases has no other structure of this formula, so none was compared.", "The gap in r²SCAN is typically 20 to 30% too narrow, by our tests."], "values": {"formation_energy_eV_per_atom": -1.076, "energy_above_hull_meV_per_atom": 69, "cohesive_energy_eV_per_atom": 4.12, "band_gap_eV": 2.64, "gap_is_direct": true, "least_direct_gap_eV": 2.64, "density_g_per_cm3": 2.92, "volume_Å3_per_atom": 15.16, "magnetic_order": "none", "dimensions_of_bonding": 3, "is_polar": false, "nearest_neighbours_Å": {"N–O": 1.26, "K–O": 2.77, "Ba–N": 2.86, "Ba–O": 2.86}, "neighbours": {"K1 and K2": "9 O (7 at 2.77 to 2.85 and 2 at 3.27 to 3.41 Å)", "Ba1 and Ba3": "8 O at 2.86 to 2.94 Å and 4 N at 3.03 to 3.09 Å [more N from 3.32 Å]", "Ba2 and Ba4": "4 N at 2.86 to 3.09 Å and 12 O (8 at 2.96 to 3.01 and 4 at 3.69 Å) [4 more N at 3.44 to 3.49 Å]", "N1, N2, N3, N4, N5, N6, N7 and N8": "2 O at 1.26 Å (115 to 116° apart) and 1 Ba at 2.86 to 3.09 Å", "O1, O2, O5, O6, O7 and O8": "1 N at 1.26 Å, 2 K at 2.77 to 2.85 Å and 1 Ba at 2.94 to 3.01 Å", "O3 and O4": "1 N at 1.26 Å, 3 K (1 at 2.83 and 2 at 3.27 to 3.41 Å) and 2 Ba (1 at 2.86 and 1 at 3.69 Å)"}, "shortest_distances_of_other_pairs_Å": {"K–N": 3.58, "K–K": 3.73}, "lowest_mixture_of_other_formulas": [{"formula": "KNO3", "space_group": "Pnma", "share_of_atoms": 0.533, "formation_energy_eV_per_atom": -1.059, "structure_is_from": "the Materials Project"}, {"formula": "K2Ba(NO3)4", "space_group": "I-42m", "share_of_atoms": 0.253, "formation_energy_eV_per_atom": -1.122, "structure_is_from": "OQMD"}, {"formula": "N2", "space_group": "Pa-3", "share_of_atoms": 0.107, "formation_energy_eV_per_atom": -0.016, "structure_is_from": "the Materials Project"}, {"formula": "BaO", "space_group": "Fm-3m", "share_of_atoms": 0.107, "formation_energy_eV_per_atom": -2.759, "structure_is_from": "the Materials Project"}], "energy_above_that_mixture_meV_per_atom": 69}, "structure": {"cell": {"a": 13.04, "b": 12.375, "c": 13.016, "beta": 119.98}, "sites": [["K", "8j", 0.1588, 0.2495, 0.3351], ["K", "8j", 0.1757, 0.2482, 0.8347], ["Ba", "2a", 0, 0, 0], ["Ba", "2b", 0, 0.5, 0], ["Ba", "2c", 0, 0, 0.5], ["Ba", "2d", 0, 0.5, 0.5], ["N", "4g", 0, 0.2686, 0], ["N", "4h", 0, 0.2686, 0.5], ["N", "4i", 0.0079, 0, 0.7665], ["N", "4i", 0.2301, 0, 0.4954], ["N", "4i", 0.2332, 0, 0.0023], ["N", "4i", 0.2431, 0, 0.7298], ["N", "4i", 0.26, 0, 0.2653], ["N", "4i", 0.4896, 0, 0.231], ["O", "8j", 0.0078, 0.0856, 0.7144], ["O", "8j", 0.013, 0.4144, 0.7184], ["O", "8j", 0.0384, 0.2147, 0.9446], ["O", "8j", 0.0939, 0.2147, 0.5539], ["O", "8j", 0.2039, 0.4144, 0.2196], ["O", "8j", 0.208, 0.0856, 0.2133], ["O", "8j", 0.2148, 0.4144, 0.9973], ["O", "8j", 0.2182, 0.4144, 0.5047]], "relaxed_in": "r²SCAN", "before_relaxation": {"source": "a calculated one from the Materials Project", "space_group": "C2/m", "cell": {"a": 13.373, "b": 12.503, "c": 13.424, "beta": 119.85}, "sites": [["K", "8j", 0.1611, 0.2498, 0.3351], ["K", "8j", 0.174, 0.2489, 0.8351], ["Ba", "2a", 0, 0, 0], ["Ba", "2b", 0, 0.5, 0], ["Ba", "2c", 0, 0, 0.5], ["Ba", "2d", 0, 0.5, 0.5], ["N", "4g", 0, 0.2688, 0], ["N", "4h", 0, 0.2689, 0.5], ["N", "4i", 0.0096, 0, 0.7662], ["N", "4i", 0.2304, 0, 0.4964], ["N", "4i", 0.2345, 0, 0.0039], ["N", "4i", 0.2438, 0, 0.7326], ["N", "4i", 0.2582, 0, 0.2652], ["N", "4i", 0.4914, 0, 0.2337], ["O", "8j", 0.0081, 0.0857, 0.7143], ["O", "8j", 0.0111, 0.4142, 0.7164], ["O", "8j", 0.0381, 0.2147, 0.9457], ["O", "8j", 0.0923, 0.2148, 0.5543], ["O", "8j", 0.2045, 0.4142, 0.2167], ["O", "8j", 0.207, 0.0858, 0.2139], ["O", "8j", 0.2139, 0.4143, 0.9954], ["O", "8j", 0.2187, 0.4142, 0.5042]]}}, "notes_on_the_results": {"notes": ["Through their 8 O, Ba1 and Ba3 each share edges with 2 Ba. Through their 12 O, Ba2 and Ba4 each share edges with 2 Ba. That count leaves out K and N.", "The relaxed crystal is itself among the listed phases, one from the Materials Project, and the Materials Project or the COD lists a sample in its space group.", "No moments survive from a start with parallel spins.", "The band gap is direct, at the zone-boundary point k = (0, 1, 0). The valence bands are as high at Γ, to within 0.01 eV. Here k is in the reciprocal axes of the conventional cell."]}, "run_times": {"relaxation_and_ground_state": ["The learned potential PET-MAD, first guess at the structure, which DFT may not use (60 atoms): 23 s on 4 vCPUs (AMD EPYC).", "r²SCAN single point, 2 runs (60 atoms): 20 s (12 k-points, spin-polarised) and 20 s (45 k-points) on 16 vCPUs (AMD EPYC).", "r²SCAN relaxation (60 atoms, 12 k-points, 7 steps): 25 s on 16 vCPUs (AMD EPYC).", "r²SCAN single point with band energies, 2 runs (60 atoms, 12 k-points): 23 s (bands at 19 k-points) and 28 s (bands at 35 k-points) on 16 vCPUs (AMD EPYC).", "Together these used 32 vCPU-minutes."]}}